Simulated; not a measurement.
{"formula": "HfMoN", "space_group": "P4/nmm", "property": "plasma frequency and Fermi velocity", "method": {"name": "r²SCAN", "program": "The DFT code and BoltzTraP2 26.3.1", "known_error": "In our tests on 28 metals, its plasma frequencies missed the measured ones by 13% in the median and were mostly too high, most of all in the magnets Fe and FeSn, at 1.7 and 2.6 times the measured."}, "notes": ["BoltzTraP2 interpolated the bands from 243 irreducible k-points. The sums over the Fermi surface are at 300 K, without spin–orbit coupling. The plasma frequency is Drude's, unscreened. All electrons are taken to have one mean free path λ, which isn't calculated. Correlations that make electrons heavier are left out."], "structure": {"origin_choice": 2, "cell": {"a": 3.178, "c": 7.807}, "sites": [["Hf", "2c", 0.25, 0.25, 0.1583], ["Mo", "2c", 0.25, 0.25, 0.5854], ["N", "2c", 0.25, 0.25, 0.8701]], "relaxed_in": "r²SCAN", "starting_structure": "a calculated one from the Alexandria database"}, "values": {"plasma_frequency_eV": 4.92, "rms_fermi_velocity_1e5_m_per_s": 5.94, "resistivity_times_mean_free_path_1e-16_ohm_m2": 13.0, "lowest_plasma_frequency_eV": 4.37, "highest_plasma_frequency_eV": 5.17, "resistivity_times_mean_free_path_along_best_axis_1e-16_ohm_m2": 12.0, "resistivity_times_mean_free_path_along_worst_axis_1e-16_ohm_m2": 15.5}, "ground_state": {"method": "r²SCAN", "program": "dft", "energy_above_hull_meV_per_atom": 35, "magnetic_order": "none"}, "notes_on_the_results": {"notes": ["The plasma frequency is 5.17 eV in the ab plane and 4.37 along c, with a root mean square of 4.92.", "The resistivity times λ is 12.0 × 10⁻¹⁶ Ω m² in the ab plane and 15.5 along c, with a harmonic mean of 13.0."]}, "run_times": {"this_property": ["r²SCAN single point with band energies, 3 runs (6 atoms, 576 k-points): from 11 s (bands at 105 k-points) to 15 s (bands at 243 k-points) on 4 vCPUs (AMD EPYC), summing to 39 s.", "BoltzTraP2, band interpolation and Boltzmann transport, 2 runs (6 atoms, 5 bands): 7 s (105 irreducible k-points) and 7 s (243 irreducible k-points) on 4 vCPUs (AMD EPYC).", "Together these used 3.5 vCPU-minutes."]}}